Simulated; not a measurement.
{"formula": "AgBS2", "space_group": "R3c", "property": "point defect", "of": {"defect": "Ag vacancy"}, "method": {"name": "r²SCAN supercell at one k-point, searched from several starting structures in PBEsol, corrected for its size, and set against HSE06's band edges", "program": "VASP 6.6.1, with our DFT code for the band edges and the permittivity, and pydefect 0.10.1 for the correction"}, "notes": ["Charges from +1 to −1 were calculated, in a supercell of 48 atoms whose images lie 10.2 Å apart. There, at one mean-value k-point, away from Γ, VASP relaxed six defect structures with PBEsol, and then, with r²SCAN, the best at each charge that the defect held. A relaxation stops, often at its first step in the second functional, once it is predicted to gain under 4 meV more in the first or 8 meV in the second, and that gain is counted. One that runs out of steps may have up to 50 meV left. The size correction (after Kumagai and Oba) uses a static permittivity of 5.0 to 7.4 by axis.", "The remaining notes are on the crystal's structure and ground state.", "r²SCAN puts Cu's and Ag's filled d levels too high, so such a compound's gap is typically 0.6 to 1.1 eV too narrow, and can close."], "caution": "Some of these results are doubtful; see the notes after them.", "structure": {"cell": {"a": 15.517, "c": 7.322}, "sites": [["Ag", "18b", 0.0131, 0.4686, 0], ["B", "18b", 0.021, 0.1208, 0.6265], ["S", "18b", 0.0429, 0.2461, 0.6417], ["S", "18b", 0.131, 0.0229, 0.1217]], "relaxed_in": "r²SCAN", "starting_structure": "a guess, made by putting other elements into another crystal's structure, and relaxing or resizing it with learned potentials"}, "values": {"host_band_gap_eV": 3.04, "stable_charges": [0, -1], "further_charges_may_be_stable": true, "transition_levels": [{"charges": "0/-1", "above_valence_band_eV": null, "below_conduction_band_eV": null}], "formation_energy_with_fermi_level_at_valence_band_top_eV": {"0": null, "-1": 1.5}, "formation_energy_with_fermi_level_in_mid_gap_eV": -0.02, "growth_for_these_energies": {"favours_the_defect": "most", "chemical_potentials_from_elements_at_0_K_eV": {"Ag": -0.11}, "in_equilibrium_with": ["solid BS₂"]}, "opposite_growth": {"chemical_potentials_from_elements_at_0_K_eV": {"Ag": 0.0}, "in_equilibrium_with": ["elemental Ag"], "adds_to_formation_energy_eV": 0.11}}, "ground_state": {"method": "r²SCAN", "program": "our DFT code", "energy_above_hull_meV_per_atom": 0, "magnetic_order": "none"}, "notes_on_the_results": {"notes": ["Aligned by the mean electrostatic potential, HSE06's valence-band top lies 0.47 eV below r²SCAN's, and its conduction-band bottom 0.24 eV above r²SCAN's, whose gap is 2.33 eV with the supercell's settings. Unless it is said below, a deep level stays put while those edges move, so its depth changes by that edge's shift.", "The level (0/−1) isn't settled: at a charge of 0, no state was found that holds its hole, but with a calculated band mass of 20 free-electron masses that would be bound too tightly for a hydrogen-like model. It isn't known whether the defect can turn positive.", "At a charge of −1, its 3 nearest S (at first 2.51 to 2.55 Å away) move about 0.05 Å outwards.", "These further numbers aren't settled. With a calculated band mass of 20 free-electron masses, a hydrogen-like model would bind the hole at a charge of 0 by roughly 6.5 eV, though it doesn't hold for so tight an orbit.", "These numbers aren't settled, and are only for information. With the Fermi level at the valence-band top, the formation energy came out at 1.25 eV or less at a charge of 0. A bound isn't a run's energy, but that of the next charge with a weakly bound carrier added.", "With the Fermi level less than 1.54 eV below the conduction-band bottom its energy is below zero, so it would form until it had pushed the Fermi level back.", "HSE06 often makes so wide a gap too narrow, by a few tenths of an eV or, in the widest, by over 2 eV, so levels may lie further from one edge or both than is given, and one just inside the true gap may be missed. The edges' error also passes into the formation energies of charged states, and of those with a shallow or localised carrier.", "The remaining notes are on the crystal's structure and ground state.", "Only estimates put some other structures of this formula higher, so one may still be lower. They rest partly on stored DFT results in our DFT code's r²SCAN+rVV10, shifted by a fit to the scale of our DFT code's r²SCAN, and partly on a structure that a learned potential relaxed, and DFT didn't."], "on_the_method": {"known_error": "This sort of defect wasn't checked systematically, but donors' levels deeper than 0.1 eV were 0.4 eV from measured ones on average, and anion vacancies' 0.6 eV; formation energies were 0.5 eV off for Schottky and Frenkel pairs, nearly all in halides, and a like calculation of neutral oxygen vacancies was 0.8 eV off."}}, "run_times": {"this_property": ["Our DFT code, r²SCAN single point (24 atoms, 28 k-points): 29 s on 4 vCPUs (Intel Xeon).", "Our DFT code, HSE06 single point with band energies (24 atoms, 28 k-points, bands at 2 k-points): 3.8 min on 16 vCPUs (AMD EPYC).", "Our DFT code, r²SCAN single point with band energies (24 atoms, 54 k-points, bands at 4 k-points): 52 s on 4 vCPUs (Intel Xeon).", "Our DFT code, r²SCAN DFPT Γ-point phonons, permittivity and Born charges with their ground state (24 atoms, 32 k-points, further k-points of its own for the field's response): 95 s on 16 vCPUs (AMD EPYC).", "pydefect, finite-size charge corrections, 5 runs: 2 to 3 s each on 4 vCPUs (Intel Xeon), summing to 11 s.", "Its runs, timed or not, include those on the perfect crystal, and any on an element, but not those behind its hull of competing phases."]}}